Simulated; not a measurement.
{"series": "The A step (close-packed, with a square microfacet) on Ir(111)", "what_changes": "the terraces' width", "about": "These values are gathered from the members' own records, and the series may have further members that aren't given here. A pair of members is compared in the methods that have both. The methods disagree on it if two put it in opposite orders, each by more than any stated margin, and it's otherwise too close to tell if one is within that margin. Signs are counted likewise. A percentage is null where the mean size is within the margin. Agreement between methods doesn't show that they're right.", "quantities": [{"quantity": "the step's energy, in meV/Å", "methods_and_checks": ["Single points in VASP on PBEsol's structures, each stretched to the method's own bulk lattice, at 0 K and with no reconstruction. The slabs are about 18 Å thick, with 0.3 eV of smearing. The method missed our check against 13 measured step energies: r²SCAN+rVV10 was within 20% on Cu, Ag, Pt and Pb, but far off on TiN(111) and Nb(110). Its dipoles were 28% and 76% under two measured ones."], "members": [{"member": "6.3 Å, on (112)", "r²SCAN+rVV10": 272.8, "PBEsol": 272.2, "RPBE": 221.5, "LDA": 280.9}, {"member": "8.6 Å, on (335)", "r²SCAN+rVV10": 265.6, "PBEsol": 265.4, "RPBE": 214.8, "LDA": 274.0}, {"member": "11.0 Å, on (223)", "r²SCAN+rVV10": 266.8, "PBEsol": 265.9, "RPBE": 216.2, "LDA": 274.5}, {"member": "13.3 Å, on (557)", "r²SCAN+rVV10": 270.3, "PBEsol": 268.5, "RPBE": 217.2, "LDA": 277.2}], "agreement": {"margin": 3.0, "all methods": {"on_each_member's_sign": {"agree": 4, "disagree": 0}, "on_each_pair's_order": {"agree": 2, "disagree": 0, "too_close_to_tell": 4}}, "PBEsol against r²SCAN+rVV10": {"on_each_member's_sign": {"agree": 4, "disagree": 0}, "on_each_pair's_order": {"agree": 3, "disagree": 0, "too_close_to_tell": 3}, "mean_difference": -0.875, "mean_absolute_difference_as_percent_of_the_mean_size": 0.3, "mean_absolute_difference_in_changes_between_members_as_percent_of_their_mean_size": 20.3}, "RPBE against r²SCAN+rVV10": {"on_each_member's_sign": {"agree": 4, "disagree": 0}, "on_each_pair's_order": {"agree": 2, "disagree": 0, "too_close_to_tell": 4}, "mean_difference": -51.5, "mean_absolute_difference_as_percent_of_the_mean_size": 19.1, "mean_absolute_difference_in_changes_between_members_as_percent_of_their_mean_size": 31.9}, "LDA against r²SCAN+rVV10": {"on_each_member's_sign": {"agree": 4, "disagree": 0}, "on_each_pair's_order": {"agree": 3, "disagree": 0, "too_close_to_tell": 3}, "mean_difference": 7.77, "mean_absolute_difference_as_percent_of_the_mean_size": 2.9, "mean_absolute_difference_in_changes_between_members_as_percent_of_their_mean_size": 19.5}}}, {"quantity": "the step's dipole, in debye for each period", "methods_and_checks": ["Single points in VASP on PBEsol's structures, each stretched to the method's own bulk lattice, at 0 K and with no reconstruction. The slabs are about 18 Å thick, with 0.3 eV of smearing. The method missed our check against 13 measured step energies: r²SCAN+rVV10 was within 20% on Cu, Ag, Pt and Pb, but far off on TiN(111) and Nb(110). Its dipoles were 28% and 76% under two measured ones."], "members": [{"member": "6.3 Å, on (112)", "r²SCAN+rVV10": 0.119, "PBEsol": 0.118, "RPBE": 0.114, "LDA": 0.112}, {"member": "8.6 Å, on (335)", "r²SCAN+rVV10": 0.127, "PBEsol": 0.125, "RPBE": 0.12, "LDA": 0.119}, {"member": "11.0 Å, on (223)", "r²SCAN+rVV10": 0.133, "PBEsol": 0.129, "RPBE": 0.125, "LDA": 0.123}, {"member": "13.3 Å, on (557)", "r²SCAN+rVV10": 0.139, "PBEsol": 0.134, "RPBE": 0.129, "LDA": 0.128}], "agreement": {"margin": 0.02, "all methods": {"on_each_member's_sign": {"agree": 4, "disagree": 0}, "on_each_pair's_order": {"agree": 0, "disagree": 0, "too_close_to_tell": 6}}, "PBEsol against r²SCAN+rVV10": {"on_each_member's_sign": {"agree": 4, "disagree": 0}, "on_each_pair's_order": {"agree": 0, "disagree": 0, "too_close_to_tell": 6}, "mean_difference": -0.003, "mean_absolute_difference_as_percent_of_the_mean_size": 2.3, "mean_absolute_difference_in_changes_between_members_as_percent_of_their_mean_size": null}, "RPBE against r²SCAN+rVV10": {"on_each_member's_sign": {"agree": 4, "disagree": 0}, "on_each_pair's_order": {"agree": 0, "disagree": 0, "too_close_to_tell": 6}, "mean_difference": -0.0075, "mean_absolute_difference_as_percent_of_the_mean_size": 5.8, "mean_absolute_difference_in_changes_between_members_as_percent_of_their_mean_size": null}, "LDA against r²SCAN+rVV10": {"on_each_member's_sign": {"agree": 4, "disagree": 0}, "on_each_pair's_order": {"agree": 0, "disagree": 0, "too_close_to_tell": 6}, "mean_difference": -0.009, "mean_absolute_difference_as_percent_of_the_mean_size": 6.9, "mean_absolute_difference_in_changes_between_members_as_percent_of_their_mean_size": null}}}]}